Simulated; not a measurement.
{"formula": "Mn2VAl", "space_group": "Fm-3m", "property": "vacancy", "of": {"defect": "V vacancy", "charge": 0}, "method": {"name": "r²SCAN supercell, relaxed in a fixed cell", "program": "dft", "known_error": "In 25 pure metals the vacancy's energy was 0.3 eV from the measured one on average and up to 1.1 eV off; no alloy or metallic compound was checked, and of magnetic compounds only two oxides, whose O vacancies were 0.3 and 0.9 eV too high."}, "notes": ["It is in a ferrimagnetic supercell of 64 atoms that repeats every 10.5 Å.", "In the compound the chemical potential of V is at most its element's, and wherever it is lower, the vacancy costs less by as much.", "The remaining notes are on the crystal's structure and ground state.", "r²SCAN can give a metal moments that are too large, or that the real one lacks, and can choose the wrong order.", "r²SCAN's large moments on Mn made several metals' volumes over 5% too large in our tests."], "structure": {"cell": {"a": 6.055}, "sites": [["Mn", "8c", 0.25, 0.25, 0.25], ["V", "4a", 0, 0, 0], ["Al", "4b", 0.5, 0.5, 0.5]], "relaxed_in": "r²SCAN", "starting_structure": "a calculated one from the Materials Project"}, "values": {"formation_energy_with_its_atom_put_in_its_element_eV": 2.48, "the_same_with_no_atom_moved_eV": 2.62, "element_as": "bcc V (space group Im-3m)", "change_of_net_moment_muB": 4.5}, "ground_state": {"method": "r²SCAN", "program": "dft", "energy_above_hull_meV_per_atom": 0, "magnetic_order": "ferrimagnetic"}, "notes_on_the_results": {"notes": ["Relaxing moves the nearest atoms: 8 Mn by 0.07 Å inwards; 6 Al by 0.06 Å outwards.", "A learned potential (PET-OMat) gave DFT its first guess, and found no other low minimum by pushing the atoms around this vacancy."]}, "run_times": {"this_property": ["The learned potential PET-OMat, relaxations of a supercell with a vacancy (63 atoms, 1 defect position): 31 s on 16 vCPUs (AMD EPYC).", "r²SCAN relaxation in a fixed cell, 2 runs (3×3×3 k-mesh, spin-polarised): 24 s (64 atoms, 4 steps) and 37 s (63 atoms, 5 steps) on 16 vCPUs (AMD EPYC).", "r²SCAN single point, 2 runs (4 atoms, spin-polarised): 5 s (432 k-points) and 11 s (3,456 k-points) on 4 vCPUs (AMD EPYC).", "r²SCAN single point, 2 runs (63 atoms, spin-polarised): 20 s (3×3×3 k-mesh) and 83 s (6×6×6 k-mesh) on 16 vCPUs (AMD EPYC).", "Together these used 53 vCPU-minutes.", "Its runs, timed or not, include those on the perfect crystal, but not any shared ones behind its element's energy."]}}